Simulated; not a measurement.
{"formula": "BaSr2Ca5", "space_group": "Pbam", "property": "magnetic ground state among collinear orders", "method": {"name": "r²SCAN", "program": "dft", "known_error": "On metals with no moment on V to Ni or in an f shell in our tests, it told rightly whether a magnet has a net moment or is an antiferromagnet in 4 of 7, gave moments to 7 of 18 that have no magnetic order, and made weak magnets' moments several times too large. Its competing phases and elements may have used any of our builds. Put on one zero, their energies agreed within 0.13 meV per atom in nine of ten, but about one magnetic run in fifty ended in another state."}, "notes": ["The moments are spins alone, and a site's is that within a sphere whose radius is about 0.4 of its atom's shortest bond.", "A label such as Ca1 counts that element's sites, in the structure's order.", "The polarisation is averaged over about 0.1 eV."], "caution": "Some of these results are doubtful; see the notes after them.", "structure": {"cell": {"a": 8.607, "b": 19.048, "c": 9.584}, "sites": [["Ba", "4g", 0.2435, 0.3908, 0], ["Sr", "4e", 0, 0, 0.2835], ["Sr", "4h", 0.2466, 0.3541, 0.5], ["Ca", "4f", 0, 0.5, 0.2925], ["Ca", "4g", 0.2435, 0.6142, 0], ["Ca", "4h", 0.2455, 0.6428, 0.5], ["Ca", "8i", 0.0007, 0.2481, 0.2185]], "relaxed_in": "r²SCAN", "starting_structure": "a calculated one from the Alexandria database"}, "values": {"magnetic_order": "ferromagnetic", "kind_of_order_is_decided_in_this_method": true, "net_moment_μB_per_formula_unit": 0.08, "magnetisation_T": 0.002, "site_moments_μB": {"Ca1": -0.04, "Ca2": -0.03, "Ca3": -0.06}, "spin_polarisation_at_fermi_level_percent": 2, "list_of_orders": [{"order": "weak moments", "energy_meV_per_magnetic_atom": 0}, {"order": "spins opposed in all of the Ba–Ba pairs at 5.91 Å (0.3 μB on only half of the Ba)", "energy_meV_per_magnetic_atom": 27}, {"order": "no moments", "energy_meV_per_magnetic_atom": 79}]}, "ground_state": {"method": "r²SCAN", "program": "dft", "energy_above_hull_meV_per_atom": 21}, "notes_on_the_results": {"notes": ["By their coarse meshes of k-points, the list's energies can be several meV off.", "DFT often gives a metal weak moments that the real one lacks, so this one's may not be real.", "This is the lowest state found from 13 collinear starts. The list's distances and energies, per magnetic atom, are from rougher runs with fewer k-points, on the structure relaxed from parallel spins. With the two compared states relaxed and with the full k-points, the best other state (spins opposed in all of the pairs at 5.91 Å) lies 25 meV per magnetic atom higher. The atoms that count as magnetic here are 3/5 of the Ca."]}}